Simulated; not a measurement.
{"formula": "CH2O2·HF", "space_group": "Pnma", "property": "orbital make-up of the electronic states", "method": {"name": "r²SCAN+rVV10, with Löwdin's projections of the states", "program": "our DFT code", "known_error": "In our tests on 61 crystals, our DFT code and VASP agreed within 0.05 eV on a centre and 1 point on a share nine times in ten, but another choice of orbitals often changes a share by 10 to 60% of itself, and typically moves a centre by 0.1 eV, or by 0.3 for an early metal's d and 0.7 for a metal's p."}, "notes": ["Our DFT code projects the states on free atoms' orbitals, made orthogonal by Löwdin's method, and our own script averages over energy, so counts and shares are approximate.", "A shell's centre is the mean energy of the middle 80% of its filled states, over all its element's atoms, and its marks are the means around their 10% and 90% points. Its count includes its share of the bonds, so a formally empty shell has one too.", "What a shell has below the lowest energy that is counted, as in the 2s bands of N, O and F, is left out, so its count can be short.", "Energies are from the valence-band top, and states are counted down to −12 eV. A shell may have gaps between its marks, so its centre is a mean and needn't be a level. Weight in a distant band can pull a mark far out, and the centre too.", "The shares of the highest filled and the lowest empty state are means over any states that are degenerate with them. Those within 0.3 eV can differ, since a flatter band nearby can outweigh that state.", "The rest of the states lies in shells that aren't named, such as most elements' outer s, or in no orbital, as between the atoms.", "The remaining notes are on the crystal's structure and ground state.", "In a crystal of molecules, the gap in r²SCAN+rVV10 was typically 35 to 45% narrower than by G₀W₀ in our tests."], "structure": {"cell": {"a": 6.465, "b": 5.335, "c": 7.166}, "sites": [["C", "4c", 0.2446, 0.25, 0.1224], ["H", "4c", 0.0913, 0.25, 0.0586], ["H", "4c", 0.1194, 0.25, 0.365], ["H", "4c", 0.3868, 0.25, 0.8145], ["O", "4c", 0.2593, 0.25, 0.3022], ["O", "4c", 0.4038, 0.25, 0.0264], ["F", "4c", 0.3796, 0.25, 0.6791]], "relaxed_in": "r²SCAN+rVV10", "starting_structure": "a measured one from the Crystallography Open Database"}, "values": {"filled_shells": {"C 2p": {"electrons_per_atom": 2.0, "centre_eV": -5.53, "lower_mark_eV": -8.1, "upper_mark_eV": -3.0}, "H 1s": {"electrons_per_atom": 0.5, "centre_eV": -6.08, "lower_mark_eV": -9.3, "upper_mark_eV": -0.8}, "O 2p": {"electrons_per_atom": 4.7, "centre_eV": -3.2, "lower_mark_eV": -8.3, "upper_mark_eV": -0.3}, "F 2p": {"electrons_per_atom": 5.6, "centre_eV": -2.36, "lower_mark_eV": -5.6, "upper_mark_eV": -1.3}}, "shares_within_0.3_eV_of_the_valence_band_top_percent": {"O 2p": 79, "H 1s": 8, "F 2p": 8, "C 2p": 2, "the rest": 3}, "shares_within_0.3_eV_of_the_conduction_band_bottom_percent": {"C 2p": 60, "O 2p": 34, "F 2p": 1, "the rest": 5}, "shares_of_the_highest_filled_state_percent": {"O 2p": 79, "H 1s": 8, "F 2p": 8, "C 2p": 3, "the rest": 2}, "shares_of_the_lowest_empty_state_percent": {"C 2p": 59, "O 2p": 32, "F 2p": 2, "the rest": 6}}, "ground_state": {"method": "r²SCAN+rVV10", "program": "our DFT code", "energy_above_hull_meV_per_atom": 111, "magnetic_order": "none"}, "notes_on_the_results": {"notes": ["The remaining notes are on the crystal's structure and ground state.", "Its volume ends 9% smaller than in the measured structure from which it began. The calculation leaves out thermal and zero-point expansion."]}, "run_times": {"this_property": ["Our DFT code, r²SCAN+rVV10 single point with density of states (28 atoms, 80 k-points, 792-point k-mesh for the density of states): 10 s on 16 vCPUs (AMD EPYC)."]}}